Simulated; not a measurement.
{"formula": "Hg3PuSe2Cl6", "space_group": "C2/m", "property": "effective masses", "method": {"name": "r²SCAN+rVV10 without spin–orbit coupling or phonons, as the bare bands' conductivity masses, averaged over each edge's carriers at 300 K", "program": "The DFT code and BoltzTraP2 26.3.1", "known_error": "We have no test on magnets or on bands as narrow as its electrons', whose masses depend strongly on the functional, and whose real carriers often hop as small polarons."}, "notes": ["A carrier's mass is the harmonic mean over directions.", "The distance to the next band is the least at one k-point, among the states within 0.1 eV of the edge.", "The masses are averaged over magnetic domains.", "The moments are held in their order, which a real crystal may have lost at 300 K. Another order, even of nearly the same energy, can halve or double a heavy mass.", "Values are capped at 50 mₑ. A heavier mass is only rough, and the interpolation's noise can make it far too light.", "In reality an actinide's 5f bands are much changed by spin–orbit coupling and by correlation, which are left out, so the figures for any edge that is made of them are only a rough guide.", "The remaining notes are on the crystal's structure and ground state.", "A partly filled 5f shell has several states in r²SCAN, and a calculation can end in one that is up to 0.1 eV per atom above the lowest, with another gap and another ranking of the magnetic orders.", "r²SCAN puts the filled 5f levels of plutonium too high and the empty ones too low, so the real gap may be much wider than r²SCAN's, as it was by 1.5 to 2 eV in our tests of three dioxides.", "r²SCAN+rVV10 can choose the wrong magnetic order, or give one to a crystal that really has none."], "caution": "Some of these results are doubtful; see the notes after them.", "values": {"electron_mass_mₑ": "over 50", "electron_masses_by_direction_mₑ": {"at 6° from c": "over 50", "along b": "over 50", "at 6° from the normal to the bc plane": "over 50"}, "electron_density_of_states_mass_mₑ": 16, "effective_density_of_conduction_states_at_300_K_per_cm3": 1.5e+21, "distance_to_the_next_conduction_band_of_its_spin_eV": 0.3, "hole_mass_mₑ": 1.8, "hole_masses_by_direction_mₑ": {"at 15° from the normal to the bc plane": 0.98, "along b": 2.9, "at 15° from c": 3.3}, "hole_density_of_states_mass_mₑ": 2.1, "effective_density_of_valence_states_at_300_K_per_cm3": 7.6e+19, "distance_to_the_next_valence_band_of_its_spin_eV": 0.06}, "structure": {"cell": {"a": 15.404, "b": 7.568, "c": 6.432, "beta": 115.35}, "sites": [["Hg", "2a", 0, 0, 0], ["Hg", "4e", 0.25, 0.25, 0], ["Pu", "2d", 0, 0.5, 0.5], ["Se", "4i", 0.1814, 0, 0.1473], ["Cl", "4i", 0.4052, 0, 0.05], ["Cl", "8j", 0.1084, 0.2474, 0.476]], "relaxed_in": "r²SCAN+rVV10", "starting_structure": "a calculated one from the Alexandria database"}, "ground_state": {"method": "r²SCAN+rVV10", "program": "dft", "energy_above_hull_meV_per_atom": 61, "magnetic_order": "antiferromagnetic"}, "notes_on_the_results": {"notes": ["Electrons: 72 mₑ at 6° from c, 310 along b and 610 at 6° from the normal to the bc plane, with a harmonic mean of 160. Their density-of-states mass, with all bands and valleys, is 15.5 mₑ. At the edge's own wavevector, the next band of its spin lies 0.32 eV higher. Among the states within 0.1 eV of the edge, that vertical distance falls to about 0.30 eV.", "The gap of these bands, 1.03 eV, is well under HSE06's, 2.09, so their edges may be other states than the real ones, or have other shapes.", "The magnetic cell is twice as large as the crystal's primitive cell. That folds the bands, so the next band can be the same one, brought from another wavevector.", "The remaining notes are on the crystal's structure and ground state.", "The ground state's moments on plutonium are the spins alone, without the orbital moments that spin–orbit coupling brings. The real moments on plutonium, and their order, may be quite different, or they may vanish.", "In its magnetic order, a distortion strains the crystal by up to 1.4% and shifts atoms by up to 0.08 Å, which is averaged out in the structure that is given."]}, "run_times": {"this_property": ["r²SCAN+rVV10 single point with band energies, 5 runs (24 atoms, 64 k-points, spin-polarised): from 4.7 min (bands at 52 k-points) to 13 min (bands at 320 k-points) on 16 vCPUs (Intel Xeon), summing to 53 min.", "BoltzTraP2, band interpolation and Boltzmann transport (24 atoms, 18 bands, 529 irreducible k-points): 8 s on 4 vCPUs (Intel Xeon).", "Together these used 14 vCPU-hours."]}}